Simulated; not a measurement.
{"film": "amorphous In–Ga–Zn oxide (In:Ga:Zn = 1:1:4)", "defect": "one added H", "method": "Plane-wave PAW DFT in VASP 6.6.1, with the potentials In_d, Ga_d_GW, Zn, O and H, at 450 eV, in a periodic amorphous cell of about 72 metal atoms, made self-consistent at the one k-point (¼, ¼, ¼). Each run begins with a rough one in PBEsol, which in a charged cell gives a BRMIX warning, as it starts from neutral atoms. Every run is a single point at a structure that r²SCAN relaxed in our DFT code, in a cell that a learned potential had quenched. A defect's structure is a minimum from a search about one site. It needn't be the lowest there, nor its charge the stable one. The cell has one defect for about 100 O, and a uniform background cancels any charge. Its O are matched to the perfect film's by the least movement, which also names any vacant site, and a distance from the defect is from the nearest of that site and its H. r²SCAN and LAK are meta-GGAs, and HSE06 is a screened hybrid. A quadrupole coupling, as NMR sees it, is C_Q = eQV_zz/h, where V_zz is the largest principal value in size of the electric field gradient at the nucleus, with the atoms at rest and no spin. η is that tensor's asymmetry, from 0 to 1, and near 1 the sign of C_Q means little. Q is 2.85783 for ²H, −25.58 for ¹⁷O, 772 for ¹¹⁵In, 107 for ⁷¹Ga and 122 for ⁶⁷Zn, in mb (Pyykkö, Mol. Phys. 116, 1328, 2018), the last good to 8%. The cores are frozen, so their polarisation is left out. The atoms described are any H, any hydroxyl's O, the nearest metal to any H on metal and, where electrons are trapped, the nearby metal or pair of metals whose spheres gain most s electrons in r²SCAN. Beside an H, those must also match the metals that hold the electrons in our DFT code. If that leaves no O or no metal, the most changed one is added, which is that within 4 Å whose 1s level the defect moves most, up or down. In, Ga and Zn count as bonded to O within 2.65, 2.35 and 2.5 Å, and to H within 2.45, 2.2 and 2.25, and H to O within 1.3.", "film's_making": "The film is modelled by 6 cubic, periodic and stoichiometric cells of 156 atoms, with no surface and no hydrogen of their own. A learned potential cooled each from a melt, at 10 K/ps from 1,900 to 700 K, at no pressure. 2 more of this film's cells were dropped for beginning to crystallise. r²SCAN relaxed the cells to zero pressure, though a cube keeps a shear stress of about 1 GPa, and aged them: it put a vacancy (neutral, and +2) or a proton at each O, or a hydride beside each metal atom, relaxed, undid that and relaxed again, and kept any form that was over 0.04 eV lower with no O–O or metal–metal bond. A wider search can still find lower ones. A sputtered or ALD film isn't made so, and its structure may differ.", "known_errors": "Against PySCF's r²SCAN with all electrons in 11 small molecules, the gradients at In, Ga and Zn were on average 10 to 12% too small with the usual potentials, and 2 to 4% with semicore ones, which free the next s and p shells. With either they were about 4% too small at O, and 3% too large at H. In four cells of amorphous InGaZnO₄, semicore potentials raised In's by 10%, Ga's by 9% and Zn's by 4%. No value here is corrected for that. In five defects' cells with the usual potentials, a cutoff of 600 eV or four k-points moved an element's in r²SCAN by under 1% on average. No larger cell was tried, and no second code has repeated a film.", "lab_check": "Against seven measured couplings of Zn, Ga and O in crystalline oxides and hydroxides, r²SCAN's median miss was 20%, which misses our bar of 15%, LAK's 20% and HSE06's 18%. r²SCAN's were 20 to 26% too small at three Ga, 43% at the one Zn, and up to 17% too large at three O. With semicore potentials, which we tried afterwards, its median miss was 18%. We found none at In or H, or in a film.", "series": "Quadrupole couplings: added H atoms in amorphous In–Ga–Zn oxide (In:Ga:Zn = 1:1:4)", "cell": {"name": "cell 6, site 94", "atoms_with_no_defect": "In12 Ga12 Zn48 O84", "side_Å": 12.51, "film's_density_g/cm³": 5.7}, "charge": "−1", "hydrogen_is": "a hydroxyl", "atoms_within_4_Å_of_the_defect_or_described_below,_by_their_numbers_in_this_cell,_xyz_in_Å": "H 156: 0.00 0.00 0.00; O 154: 0.23 0.52 0.81; O 146: -0.36 -0.56 -1.69; Ga 18: -1.16 0.27 2.03; Ga 16: -1.25 1.08 -1.96; O 94: 2.33 -1.04 -0.44; Ga 19: 1.45 -0.71 -2.05; O 138: -0.31 -2.38 1.06; Zn 58: 2.35 0.04 1.41; O 112: -2.33 1.44 -0.51; Zn 55: 1.03 2.45 0.89; O 123: -2.62 -0.78 1.71; Zn 50: -1.54 -2.28 -1.69; O 153: -0.18 2.54 -2.22; Ga 22: -2.11 -2.50 1.35; O 144: 1.82 1.70 2.53; O 119: 2.38 0.81 -2.62; Zn 36: 0.71 -2.35 2.68; Zn 37: 3.37 1.07 -0.87; O 127: 2.38 2.74 -0.53; O 129: -2.26 1.67 2.37; O 84: -0.48 -0.24 3.67; Zn 57: 0.58 -3.83 0.06; O 104: 2.16 -1.13 3.02; O 131: -2.93 -2.68 -0.29; In 7: 5.00 0.01 1.53", "about_this_form": ["In r²SCAN this form's highest filled level lies over the conduction edge or within 0.3 eV of it, so in a larger cell the band may take its electrons.", "Its H is bonded as at charge +1, and metals nearby trap the two further electrons. Except in Ga-rich films with no In, such forms nearly always lie over their site's form at +1 in HSE06, even with the Fermi level at the conduction edge.", "The film doesn't go back once this defect is undone, so its changes include a lasting rearrangement."], "nuclei": [{"nucleus": "²H of atom 156", "is": "a hydroxyl's H", "neighbours_(and_how_many_O_each_metal_has)": "nearest O at 0.986 and 1.82 Å; its O has Ga at 1.87 Å (4 O), Zn at 2.10 Å (4 O), Zn at 2.25 Å (4 O)", "C_Q_MHz": {"r²SCAN": 0.226, "LAK": 0.225, "HSE06": 0.227}, "η": {"r²SCAN": 0.08, "LAK": 0.08, "HSE06": 0.08}}, {"nucleus": "¹⁷O of atom 154", "is": "a hydroxyl's O", "neighbours_(and_how_many_O_each_metal_has)": "Ga at 1.87 Å (4 O), Zn at 2.10 Å (4 O), Zn at 2.25 Å (4 O); H at 0.986 Å", "from_the_defect_Å": 0.99, "in_the_perfect_film": "Ga at 1.79 Å (4 O), Zn at 1.91 Å (5 O), Zn at 1.95 Å (4 O)", "moved_from_there_Å": 0.26, "in_the_perfect_film_in_r²SCAN": {"C_Q_MHz": 4.8, "η": 0.63}, "C_Q_MHz": {"r²SCAN": 5.39, "LAK": 5.34, "HSE06": 5.55}, "η": {"r²SCAN": 0.8, "LAK": 0.89, "HSE06": 0.78}}, {"nucleus": "¹¹⁵In of atom 7", "is": "a metal with a share of the trapped electrons", "neighbours": "O at 2.16, 2.20, 2.29, 2.40 and 2.55 Å; nearest metal Zn at 2.65 Å", "from_the_defect_Å": 5.23, "in_the_perfect_film": "O at 2.08, 2.10, 2.11, 2.21 and 2.28 Å; nearest metal Zn at 3.06 Å", "moved_from_there_Å": 0.29, "s_electrons_gained_in_r²SCAN": 0.13, "in_the_perfect_film_in_r²SCAN": {"C_Q_MHz": 179, "η": 0.81}, "C_Q_MHz": {"r²SCAN": -246, "LAK": -264, "HSE06": -272}, "η": {"r²SCAN": 0.6, "LAK": 0.55, "HSE06": 0.56}}, {"nucleus": "⁶⁷Zn of atom 58", "is": "a metal with a share of the trapped electrons", "neighbours": "O at 2.00, 2.07, 2.14 and 2.25 Å; nearest metal In at 2.65 Å", "from_the_defect_Å": 2.74, "in_the_perfect_film": "O at 1.91, 2.00, 2.02, 2.03 and 2.46 Å; nearest metal Zn at 2.77 Å", "moved_from_there_Å": 1.1, "s_electrons_gained_in_r²SCAN": 0.07, "in_the_perfect_film_in_r²SCAN": {"C_Q_MHz": 21.1, "η": 0.58}, "C_Q_MHz": {"r²SCAN": -11.4, "LAK": -11.9, "HSE06": -12.2}, "η": {"r²SCAN": 0.67, "LAK": 0.68, "HSE06": 0.67}}], "other_atoms_within_4_Å": {"columns": "the atom (and its neighbours), its distance from the defect in Å, C_Q in MHz in the perfect film in r²SCAN, the same here in r²SCAN, LAK and HSE06, and η here in r²SCAN", "rows": ["O 146 (Ga2Zn) 1.82 5.77 4.63 4.32 4.80 0.32", "Ga 18 (4 O) 2.35 -28.9 -8.6 -8.5 -9.0 0.16", "Ga 16 (4 O) 2.56 14.6 -10.5 -10.5 -11.1 0.50", "O 94 (Ga2Zn2) 2.59 -3.85 4.44 4.15 4.58 0.38", "Ga 19 (4 O) 2.61 9.9 10.0 9.9 10.2 1.00", "O 138 (GaZn2, was GaZn3) 2.63 4.26 3.82 3.59 3.94 0.33", "O 112 (InGaZn, was InGa2Zn) 2.79 2.49 4.01 3.77 4.15 0.95", "Zn 55 (4 O) 2.80 13.6 23.5 24.1 24.1 0.43", "O 123 (InGa2) 3.22 4.27 4.74 4.36 4.99 0.21", "Zn 50 (4 O) 3.23 -5.8 -8.4 -8.6 -8.8 0.80", "O 153 (InGaZn) 3.38 5.44 5.37 4.93 5.63 0.42", "Ga 22 (4 O) 3.54 14.7 10.0 10.0 10.5 0.94", "O 144 (InZn3, was In2Zn2) 3.55 -2.27 -2.25 -2.14 -2.50 0.65", "O 119 (InGaZn2) 3.63 3.01 -2.39 -2.20 -2.58 0.77", "Zn 36 (4 O) 3.64 -16.6 26.8 27.3 27.3 0.18", "Zn 37 (4 O) 3.64 -18.7 27.1 27.1 27.2 0.92", "O 127 (InGaZn2) 3.67 1.42 1.76 1.70 1.89 0.61", "O 129 (In2GaZn) 3.68 -2.24 -1.83 -1.74 -1.90 0.85", "O 84 (InGa2, was InGaZn) 3.71 2.83 -3.71 -3.55 -3.86 0.77", "Zn 57 (4 O, was 5 O) 3.87 -11.4 -14.4 -14.6 -14.7 0.65", "O 104 (InGaZn2) 3.89 -3.30 -1.58 -1.48 -1.84 0.82", "O 131 (GaZn3) 3.98 2.90 2.36 2.24 2.42 0.63"]}, "run_times": ["r²SCAN ground state, with core levels and field gradients, in VASP, 2 runs (156 to 157 atoms): 705 to 728 s each on 16 vCPUs (Intel Xeon).", "LAK ground state, with core levels and field gradients, in VASP (157 atoms): 656 s on 16 vCPUs (AMD EPYC).", "HSE06 ground state, with core levels and field gradients, in VASP (157 atoms): 3,617 s on 16 vCPUs (AMD EPYC)."]}